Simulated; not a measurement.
{"formula": "RbMgPO4", "space_group": "Pnma", "property": "Bader charges", "method": {"name": "r²SCAN, with Bader's analysis of the density", "program": "our DFT code", "known_error": "In our tests on over 100 crystals, our DFT code's and VASP's mean charges of an element differed by 0.01 e in the median, and by about 0.3 e at most, in perchlorates, where our DFT code's match a calculation with all the electrons."}, "notes": ["A Bader charge is not an oxidation state: in a salt it's usually smaller, and in an alloy it also counts how the atoms share the space.", "Our own script averages the atoms' charges, and gives any maximum of the density on a bond between two like atoms of a non-metal or metalloid to those atoms.", "The remaining notes are on the crystal's structure and ground state.", "A real form can lie above another if it is made at high pressure or temperature. DFT can also misrank two forms, as r²SCAN puts rutile above anatase, and hcp Co above bcc.", "The gap in r²SCAN is typically 20 to 30% too narrow, by our tests."], "caution": "The crystal's structure or ground state is in some doubt; see the notes after the results.", "values": {"mean_charges_e": {"Rb": 0.89, "Mg": 1.77, "P": 3.9, "O": -1.64}, "mean_basin_volumes_Å3": {"Rb": 28.6, "Mg": 5.1, "P": 2.8, "O": 19.3}}, "structure": {"cell": {"a": 8.652, "b": 5.536, "c": 9.628}, "sites": [["Rb", "4c", 0.0269, 0.25, 0.1825], ["Mg", "4c", 0.33, 0.25, 0.8971], ["P", "4c", 0.2232, 0.25, 0.56], ["O", "4c", 0.0487, 0.25, 0.5812], ["O", "4c", 0.3091, 0.25, 0.6992], ["O", "8d", 0.2262, 0.5247, -0.023]], "relaxed_in": "r²SCAN", "starting_structure": "a calculated one from the Materials Project"}, "ground_state": {"method": "r²SCAN", "program": "our DFT code", "energy_above_hull_meV_per_atom": 13, "magnetic_order": "none"}, "notes_on_the_results": {"notes": ["The remaining notes are on the crystal's structure and ground state.", "The crystal's relaxation moved far from the starting structure.", "The crystal lies 13 meV per atom above another structure of this formula, one from the Materials Project in space group Pna2_1."]}, "run_times": {"this_property": ["Our DFT code, r²SCAN single point with Bader charges (28 atoms, 90 k-points): 18 s on 16 vCPUs (AMD EPYC)."]}}